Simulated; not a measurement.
{"formula": "Ca7NbSi4O17F", "space_group": "Pc", "property": "point defect", "of": {"defect": "interstitial H"}, "method": {"name": "r²SCAN supercell at one k-point, searched from several starting structures in PBEsol, relaxed in VASP, given its energies by single points in our DFT code, corrected for its size, and set against HSE06's band edges", "program": "VASP 6.6.1 for the supercells' structures, with our DFT code for their energies, our DFT code for the band edges and the permittivity, and pydefect 0.10.1 for the correction", "known_error": "Hydrogen's levels were 0.07 eV from measured ones on average in eight semiconductors, though in wide gaps it came out deep where a shallow state is also seen; formation energies were 0.5 eV off for Schottky and Frenkel pairs, nearly all in halides, and a like calculation of neutral oxygen vacancies was 0.8 eV off. All those tests but the oxygen vacancies' had VASP's energies for the supercells, and not our DFT code's. The cells weren't relaxed again in our DFT code, which would usually change the energies only slightly."}, "notes": ["Charges from +1 to −1 were calculated, in a supercell of 120 atoms whose images lie 10.9 Å apart. There, at one mean-value k-point, away from Γ, VASP relaxed eleven defect structures with PBEsol, and then, with r²SCAN, the best at each charge that the defect held. A relaxation stops, often at its first step in the second functional, once it is predicted to gain under 4 meV more in the first or 8 meV in the second, and that gain is counted. One that runs out of steps may have up to 50 meV left. The size correction (after Kumagai and Oba) uses a static permittivity of 9.5 to 13.3 by axis.", "Only its likeliest places were calculated, so a lower one may have been missed. Only the nearest neighbours are listed, so longer bonds may be left out. In such a compound of Nb, HSE06's gap may be too wide as well as too narrow, and the levels' depths err with it. The edges' error also passes into the formation energies of charged states, and of those with a shallow or localised carrier.", "The remaining notes are on the crystal's structure and ground state.", "In a wide-gap oxide of Ti, V, Nb, Ta, Mo or W, the gap in r²SCAN is typically 0 to 15% below the measured edge of absorption, by our tests."], "structure": {"cell": {"a": 7.382, "b": 10.436, "c": 10.824, "beta": 109.7}, "sites": [["Ca", "2a", 0, 0.1197, 0], ["Ca", "2a", 0.1358, 0.3345, 0.7345], ["Ca", "2a", 0.2054, 0.1479, 0.3773], ["Ca", "2a", 0.3299, 0.3643, 0.152], ["Ca", "2a", 0.5132, 0.1294, 0.9783], ["Ca", "2a", 0.647, 0.3466, 0.7478], ["Ca", "2a", 0.7135, 0.1677, 0.3908], ["Nb", "2a", 0.8258, 0.3603, 0.1271], ["Si", "2a", 0.0321, 0.4321, 0.4495], ["Si", "2a", 0.3347, 0.0535, 0.6924], ["Si", "2a", 0.4492, 0.4458, 0.4323], ["Si", "2a", 0.8959, 0.0581, 0.7018], ["O", "2a", 0.0158, 0.2805, 0.4687], ["O", "2a", 0.0565, 0.2629, 0.1862], ["O", "2a", 0.1131, 0.0306, 0.6942], ["O", "2a", 0.2602, 0.4733, 0.4776], ["O", "2a", 0.3155, 0.002, 0.5481], ["O", "2a", 0.3912, 0.2021, 0.727], ["O", "2a", 0.4181, 0.4694, 0.8011], ["O", "2a", 0.4561, 0.0348, 0.3138], ["O", "2a", 0.4541, 0.2974, 0.3941], ["O", "2a", 0.6244, 0.4877, 0.5627], ["O", "2a", 0.6418, 0.271, 0.1788], ["O", "2a", 0.7518, 0.2797, 0.9635], ["O", "2a", 0.7622, 0.0058, 0.5608], ["O", "2a", 0.8745, 0.2091, 0.7253], ["O", "2a", 0.9067, 0.4871, 0.3052], ["O", "2a", 0.9031, 0.0236, 0.3302], ["O", "2a", 1.0053, 0.4953, 0.0756], ["F", "2a", 0.233, 0.2528, 0.9564]], "relaxed_in": "r²SCAN", "starting_structure": "a measured one from the Crystallography Open Database"}, "values": {"host_band_gap_eV": 5.59, "stable_charges": [1, -1], "transition_levels": [{"charges": "+1/-1", "above_valence_band_eV": 4.0, "below_conduction_band_eV": 1.59}], "formation_energy_with_fermi_level_at_valence_band_top_eV": {"+1": -1.72, "-1": 6.27}, "formation_energy_with_fermi_level_in_mid_gap_eV": 1.07, "growth_for_these_energies": {"favours_the_defect": "most", "chemical_potentials_from_elements_at_0_K_eV": {"H": -0.71}, "in_equilibrium_with": ["H₂ gas at 1000 K and 1 bar"]}}, "ground_state": {"method": "r²SCAN", "program": "our DFT code", "energy_above_hull_meV_per_atom": 0, "magnetic_order": "none"}, "notes_on_the_results": {"notes": ["Aligned by the mean electrostatic potential, HSE06's valence-band top lies 0.78 eV below r²SCAN's, and its conduction-band bottom 0.45 eV above r²SCAN's, whose gap is 4.36 eV with the supercell's settings. Unless it is said below, a deep level stays put while those edges move, so its depth changes by that edge's shift.", "The formation energies and levels are from single points in our DFT code with r²SCAN, at the same k-point, on the structures that VASP relaxed: the perfect cell's and the defect's at charges of +1, 0 and −1, and also as the trapped electron distorts it. The elements' energies are our DFT code's too, as the chemical potentials are. The structures, the spins, the orbitals that decide which states count and the relaxation that follows a capture are VASP's. So are r²SCAN's own gap and band edges above.", "The level (+1/−1) takes more than one electron at once (negative U), and there the charge 0 lies 0.22 eV higher with its electron self-trapped (and its self-interaction taken out).", "At a charge of +1, it has 1 O at 0.99 Å. At a charge of −1, it has 2 Ca at 2.06 to 2.18 Å, 3 O at 2.43 Å, 1 Si at 2.46 Å and 1 F at 2.46 Å.", "The following capture's numbers are only for information, and aren't settled, since one of its two states is never stable. At a charge of 0 the defect can capture a hole from the valence-band top, which frees 4.21 eV. The atoms then move, by 1.7 amu^½ Å in mass-weighted distance, and give 1.06 eV to phonons, so the emission peaks at 3.15 eV. Of that relaxation, 0.36 eV is the correction for the cell's size, mostly for the ions' polarisation beyond it. The motion and its forces are only those within the cell. By the forces that set off that motion, the phonons' mean energy is 81 meV, and so the Huang–Rhys factor is 13. That makes the band 0.69 eV wide at half its height in the cold, and 0.72 eV at 300 K. The two states' parabolas cross 2.3 eV up, which is the classical barrier to capture without light. Any error in HSE06's gap passes into these energies. This capture is at the level (+1/0), 4.21 eV above the valence-band top and 1.37 eV below the conduction-band bottom. That isn't among the levels above, since the state at a charge of 0 misses being stable by 0.22 eV where it comes nearest. In that state the electron traps itself. 80% of its orbital is on one Nb, with 7% on one O nearby. The Nb's 6 bonds to O, of 1.90 to 2.22 Å, lengthen by between 0.04 and 0.10 Å.", "With the Fermi level at the valence-band top, the formation energy is 2.49 eV at a charge of 0. By these runs that charge is never stable.", "H₂ is taken as no richer than at 1000 K and 1 bar, and all else is at 0 K. Steam and hydrogen's other gaseous compounds are counted only as solids at 0 K, so in a crystal that hydrogen reduces easily the true formation energy is higher. With the Fermi level less than 1.72 eV above the valence-band top its energy is below zero, so it would form until it had pushed the Fermi level back."]}, "run_times": {"this_property": ["Our DFT code, r²SCAN single point (60 atoms, 20 k-points): 20 s on 16 vCPUs (AMD EPYC).", "Our DFT code, HSE06 single point with band energies (60 atoms, 6 k-points, bands at 3 k-points): 11 min on 16 vCPUs (AMD EPYC).", "Our DFT code, r²SCAN single point with band energies (60 atoms, 36 k-points, bands at 4 k-points): 36 s on 16 vCPUs (AMD EPYC).", "Our DFT code, r²SCAN DFPT Γ-point phonons, permittivity and Born charges with their ground state (60 atoms, 20 k-points, further k-points of its own for the field's response): 9.6 min on 16 vCPUs (AMD EPYC).", "pydefect, finite-size charge corrections, 18 runs: 2 to 4 s each on 4 vCPUs, summing to 49 s.", "Our DFT code, r²SCAN single point, 5 runs (1 k-point): from 37 s (120 atoms) to 4.1 min (121 atoms, spin-polarised) on 4 vCPUs (Intel Xeon), summing to 8.1 min.", "Our DFT code, r²SCAN single point with band energies (60 atoms, 36 k-points, bands at 12 k-points): 3.2 min on 4 vCPUs (Intel Xeon).", "Its runs, timed or not, include those on the perfect crystal, and any on an element, but not those behind its hull of competing phases."]}}